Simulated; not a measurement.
{"what": "The passage of one Li atom through monolayer 1T-HfS₂ with two S vacancies, one in each face and as close as they can be.", "series": ["Metals through monolayer 1T-HfS₂ with two S vacancies, one in each face and as close as they can be (the metal changes)", "Li through openings in monolayer 1T-HfS₂ (the opening changes)", "Li through sheets with two chalcogen vacancies, one in each face and as close as they can be (the sheet changes)"], "method": "Plane-wave PAW DFT in our DFT code, with a smooth cutoff about 330 eV, Gaussian smearing of 0.01 eV, a dipole correction and a search for lower electronic states at each minimum and top. Structures, and every value that names no other method, are from r²SCAN+rVV10 on Γ alone, at its own lattice constant. The values of HSE06+rVV10, rev-vdW-DF2, RPBE are single points at those structures, and not their own minima or saddles. HSE06's rVV10 has our DFT code's own fitted damping. RPBE has no dispersion. Each value under energies includes the change that r²SCAN+rVV10 gave on a Γ-centred 3×3 k-mesh. The periodic cell is neutral, with one guest, and the sheet free-standing, with no substrate, metal film or field. Energies are static, with no zero-point or thermal terms, and with collinear spin and no spin–orbit coupling.", "search": "The learned potential PET-MAD-S 1.6 proposed the structures: it dropped the atom on up to ten spots of each face (or of one, where they're alike) and put it at 16 random places in the sheet, all within 3.4 Å of the defect's middle, and relaxed 13 ways through, of which 2 had their minima relaxed in DFT. The minima and tops given here were then relaxed in r²SCAN+rVV10, with every atom free and the cell fixed, the tops by a climbing elastic band. The atom was also dropped into the widest channel in r²SCAN+rVV10 itself. The path is the lowest over all those hops, which may be joined through copies by symmetry. Hops that looked far lower than the highest weren't climbed. No path was tried on which the atom stays behind in place of one of the sheet's, so a lower route may exist.", "lab_check": "The barriers are unchecked, as we found no measured one for a metal's passage through a known opening. Against related measurements, mostly on supported sheets or bulk crystals, r²SCAN+rVV10 missed two of our marks. Taking a top under the free atom's energy plus 0.3 eV as passable, it gave 4 of 5 reported outcomes (3 of them inferred with DFT's help), but not the only one that was blocked, Au at bilayer silica. For K on graphene it gave a binding 46% (0.46 eV) stronger, and a height just over 7% lower, than those on graphite, against marks of 25% and 7%. It met our marks on 6 bond lengths in graphene's holes (1.2% off on average; 4 are EXAFS fits of N-doped carbon powders) and on adatoms' sites and magnetism (5 of 6 right, but not Co's site).", "known_errors": "The search can miss a lower path or minimum. A second one, with other random starts and twice the effort, moved 5 of 58 random cases' barriers by over 0.1 eV: one down by 0.4 eV (53%), and four up by 8 to 14%. Another learned potential led DFT to a barrier over 0.1 eV lower in 2 of 27 (by 4 to 5%), and to such a deeper minimum in 1 of 28 (by 7% of its binding). Cells about twice as large moved 10 barriers by 0.05 eV on average (1.5% of their mean, but 45% of the smallest), and their binding energies by up to 7%, though the cases that depend most on the k-mesh weren't among them. In 4 cases VASP, on the same structures, differed by up to 0.02 eV in the barrier (at most 8%) and up to 0.13 eV in the binding energy (29% of that one).", "definitions": "A minimum counts if the guest has pulled none of the sheet's atoms from its place and lies within 4.2 Å of the defect's axis, or else only where no other was found. A landing is the lowest such one that an atom dropped from that side relaxed into, which can lie within the sheet, or at which the proposed paths stopped at over 1.9 Å from the middle on that side, if the way from there has the same top. A barrier is the path's top over that landing, so it leaves out the energy to get away again afterwards. The binding energy is the free atom's and the empty sheet's, less that of the deepest minimum that counts, which needn't lie on the path. A height is over the sheet's middle plane, as that lies about the atom. The solid metal is bcc Li.", "empty_sheet": {"cell": "Hf16S30", "unstrained_lattice_constant_A": 3.633, "faces_are_alike": true, "widest_straight_channel_radius_to_the_nuclei_A": 2.2, "cell_moment_muB": {"r²SCAN+rVV10": 2.0, "HSE06+rVV10": 2.0, "rev-vdW-DF2": 2.0, "RPBE": 2.0}, "about_the_moments": "On the finer k-mesh r²SCAN+rVV10 gives the cell 1.78 μB, so these moments, and the splitting of any levels, come partly from the coarser one.", "highest_filled_and_lowest_empty_level_from_the_upper_vacuum_eV": {"r²SCAN+rVV10": [-5.05, -4.95], "HSE06+rVV10": [-5.07, -4.81]}, "about": "This is the lowest form that was found from starts near the plain cut. One whose atoms have hopped to other sites could be lower.", "largest_move_as_the_opening_relaxed_A": 0.38}, "free_atom_moment_muB": {"r²SCAN+rVV10": 1.0, "HSE06+rVV10": 1.0, "rev-vdW-DF2": 1.0, "RPBE": 1.0}, "energies": {"barrier_from_above_eV": {"r²SCAN+rVV10": 2.25, "HSE06+rVV10": 2.21, "rev-vdW-DF2": 1.86, "RPBE": 2.02}, "binding_energy_eV": {"r²SCAN+rVV10": 2.77, "HSE06+rVV10": 2.79, "rev-vdW-DF2": 2.67, "RPBE": 2.46}, "top_over_the_free_atom_eV": {"r²SCAN+rVV10": -0.52, "HSE06+rVV10": -0.58, "rev-vdW-DF2": -0.81, "RPBE": -0.44}, "deepest_minimum_over_the_solid_metal_eV": {"r²SCAN+rVV10": -1.15}, "top_over_the_solid_metal_eV": {"r²SCAN+rVV10": 1.1}, "deepest_minimum_over_an_adatom_on_the_perfect_sheet_eV": {"r²SCAN+rVV10": 0.06, "HSE06+rVV10": -0.04, "rev-vdW-DF2": 0.15, "RPBE": 0.14}, "top_over_an_adatom_on_the_perfect_sheet_eV": {"r²SCAN+rVV10": 2.31, "HSE06+rVV10": 2.17, "rev-vdW-DF2": 2.02, "RPBE": 2.16}}, "agreement": {"barrier_from_above": "The 4 functionals span 0.39 eV (17% of r²SCAN+rVV10's value), and agree on the sign.", "binding_energy": "The 4 functionals span 0.33 eV (12% of r²SCAN+rVV10's value), and agree on the sign.", "top_over_the_free_atom": "The 4 functionals span 0.37 eV (71% of r²SCAN+rVV10's value), and agree on the sign."}, "rates": {"about": "log₁₀ of the passages a second of an atom at the upper landing, by Arrhenius's law with an assumed, and not calculated, attempt frequency of 10¹³ per second. It leaves out getting away on the far side, and the atom's leaving by easier ways.", "at_100_C": {"r²SCAN+rVV10": -17.4, "HSE06+rVV10": -16.8, "rev-vdW-DF2": -12.1, "RPBE": -14.3, "spread_in_decades": 5.3}, "at_400_C": {"r²SCAN+rVV10": -3.8, "HSE06+rVV10": -3.5, "rev-vdW-DF2": -0.9, "RPBE": -2.1, "spread_in_decades": 2.9}}, "landing_from_above": {"height_A": 2.69, "nearest_neighbours_A": {"S": [2.36, 2.4, 2.4]}, "guest_hirshfeld_moment_muB": 0.01, "guest_bader_charge_e": 0.91, "largest_move_of_a_sheet_atom_A": 0.19, "cell_moment_muB": {"r²SCAN+rVV10": 1.0, "HSE06+rVV10": 1.0, "rev-vdW-DF2": 1.0, "RPBE": 1.0}, "highest_filled_and_lowest_empty_level_from_the_upper_vacuum_eV": {"r²SCAN+rVV10": [-4.58, -4.48], "HSE06+rVV10": [-4.62, -4.34]}}, "top_of_the_path": {"height_A": 0.22, "nearest_neighbours_A": {"S": [2.34, 2.43, 2.46], "Hf": [2.81, 3.04, 3.09]}, "guest_hirshfeld_moment_muB": 0.01, "guest_bader_charge_e": 0.88, "sheet_bonds_made": ["Hf–S from 4.19 to 2.76 Å"], "largest_move_of_a_sheet_atom_A": 1.39, "cell_moment_muB": {"r²SCAN+rVV10": 1.0, "HSE06+rVV10": 1.0, "rev-vdW-DF2": 1.0, "RPBE": 1.0}, "about_the_moments": "On the finer k-mesh r²SCAN+rVV10 gives the cell 0.56 μB, so these moments, and the splitting of any levels, come partly from the coarser one.", "highest_filled_and_lowest_empty_level_from_the_upper_vacuum_eV": {"r²SCAN+rVV10": [-5.07, -4.9], "HSE06+rVV10": [-5.13, -4.77]}, "energy_of_bending_the_sheet_alone_eV": 1.58}, "lower_minimum_away_from_the_opening": {"under_the_deepest_that_counts_eV": 0.06, "height_A": 2.92, "from_the_axis_A": 5.41, "nearest_neighbours_A": {"S": [2.4, 2.46, 2.48], "Hf": [3.02]}, "sheet_bonds_opened": ["Hf–S from 2.61 to 4.29 Å"], "sheet_bonds_made": ["Hf–S from 4.55 to 2.60 Å"]}, "path": {"about": "From above to below, in r²SCAN+rVV10, without the finer mesh. Energies count from the landing from above, and the images' include the smearing's entropy.", "steps": [{"minimum_eV": 0.0, "height_A": 2.69, "nearest_neighbours_A": {"S": [2.36, 2.4, 2.4]}}, {"hop": "not climbed, as it looked far lower than the highest"}, {"minimum_eV": 0.15, "height_A": 2.32, "nearest_neighbours_A": {"S": [2.36, 2.36], "Hf": [3.21, 3.21]}}, {"hop": "climbed", "top_eV": 2.13, "images_height_A": [2.32, 2.6, 2.51, 1.53, 0.22, -1.64, -2.4, -2.58, -2.32], "images_eV": [0.15, 0.46, 1.03, 1.83, 2.13, 1.57, 0.44, 0.87, 0.15], "images_cell_moment_muB": [1.0, 1.0, 1.0, 1.0, 1.0, 1.0, 1.0, 1.0, 1.0], "its_dips_relaxed": [{"minimum_eV": 0.43, "height_A": -2.33, "nearest_neighbours_A": {"S": [2.32, 2.47], "Hf": [3.13]}}]}, {"minimum_eV": 0.15, "height_A": -2.32, "nearest_neighbours_A": {"S": [2.36, 2.36], "Hf": [3.21, 3.21]}}, {"hop": "not climbed, as it looked far lower than the highest"}, {"minimum_eV": 0.0, "height_A": -2.69, "nearest_neighbours_A": {"S": [2.36, 2.4, 2.4]}}], "crosses_this_far_from_the_axis_A": 0.8, "higher_paths_tops_eV": [2.17]}, "structures": {"about": "Cartesian positions in Å, from r²SCAN+rVV10, of the guest and of 24 of the sheet's atoms about its way.", "cell": [[14.533, 0.0, 0.0], [-7.267, 12.586, 0.0], [0.0, 0.0, 17.0]], "empty": ["Hf -1.06 1.83 0.00", "Hf -2.77 4.80 0.00", "S -0.89 3.70 1.48", "S -2.76 2.62 -1.48", "Hf 1.06 -1.83 0.00", "S 2.75 -2.62 1.48", "S 0.89 -3.70 -1.48", "Hf 2.98 1.72 -0.24", "S 4.49 0.56 1.36", "S 2.60 -0.50 -1.38", "Hf 0.92 4.74 -0.04", "S 2.73 3.61 1.36", "S 0.87 2.50 -1.38", "S -0.92 5.75 -1.47", "Hf 4.57 -1.57 -0.05", "S 4.68 2.70 -1.57", "S -4.68 -2.70 1.57", "Hf -4.57 1.57 0.05", "S -2.60 0.50 1.38", "S -4.49 -0.56 -1.36", "Hf -0.92 -4.74 0.05", "Hf -2.97 -1.72 0.24", "S -0.87 -2.50 1.38", "S -2.73 -3.61 -1.36"], "landing_from_above": ["Li -2.74 2.66 2.65", "Hf -1.02 1.66 -0.08", "Hf -2.75 4.78 -0.08", "S -0.89 3.61 1.44", "S -2.74 2.57 -1.51", "Hf 0.95 -1.73 -0.02", "S 2.71 -2.58 1.43", "S 0.86 -3.66 -1.46", "Hf 2.93 1.68 -0.25", "S 4.48 0.55 1.35", "S 2.62 -0.52 -1.42", "Hf 0.94 4.74 -0.04", "S 2.71 3.58 1.37", "S 0.87 2.54 -1.42", "S -0.90 5.75 -1.48", "Hf 4.55 -1.57 -0.05", "S 4.64 2.69 -1.56", "S -4.61 -2.65 1.55", "Hf -4.59 1.56 -0.01", "S -2.68 0.56 1.48", "S -4.45 -0.56 -1.37", "Hf -0.92 -4.73 0.09", "Hf -2.84 -1.66 0.22", "S -0.86 -2.56 1.48", "S -2.71 -3.60 -1.34"], "top_of_the_path": ["Li 0.27 0.71 0.09", "Hf -1.26 2.84 -0.93", "Hf -3.01 4.88 0.03", "S -0.99 3.68 1.33", "S -3.34 3.08 -2.10", "Hf 1.16 -2.23 0.45", "S 2.93 -2.86 1.88", "S 0.96 -3.78 -1.30", "Hf 3.10 1.83 0.03", "S 4.61 0.53 1.53", "S 2.24 -0.46 -0.73", "Hf 1.03 4.71 0.16", "S 2.78 3.64 1.63", "S 1.14 2.53 -1.32", "S -0.91 5.54 -1.39", "Hf 4.62 -1.69 0.28", "S 4.70 2.70 -1.44", "S -4.56 -2.58 1.40", "Hf -4.51 1.64 -0.45", "S -2.06 0.68 0.15", "S -4.61 -0.66 -1.64", "Hf -0.93 -4.82 0.11", "Hf -2.92 -1.70 -0.09", "S -1.02 -2.48 1.45", "S -2.69 -3.69 -1.45"]}, "run_times": ["relaxation with r²SCAN+rVV10 in our DFT code (3 atoms): 8 s on 8 vCPUs (AMD EPYC).", "starting structures, relaxed by the learned potential PET-MAD-S 1.6 (46 atoms): 45 s on 4 vCPUs (AMD EPYC).", "r²SCAN+rVV10 relaxations in our DFT code, with searches for lower electronic states, 26 runs (46 to 47 atoms): 116 to 911 s each on 16 vCPUs (AMD EPYC, Intel Xeon, Intel Xeon 6975P-C).", "a search for resting places and paths, by the learned potential PET-MAD-S 1.6 (47 atoms): 456 s on 8 vCPUs (Intel Xeon).", "r²SCAN+rVV10 climbing elastic band in our DFT code, with a search for lower electronic states at its top, 2 runs (47 atoms): 2,922 to 4,599 s each on 16 vCPUs (Intel Xeon).", "single points in our DFT code, with searches for lower electronic states, by r²SCAN+rVV10, rev-vdW-DF2, RPBE, 4 runs (1 to 47 atoms): 42 to 844 s each on 16 vCPUs (AMD EPYC, Intel Xeon, Intel Xeon 6975P-C).", "HSE06+rVV10 single point in our DFT code, started from r²SCAN+rVV10's, with searches for lower electronic states, 2 runs (47 atoms): 27 to 48 s each on one H100.", "single points in our DFT code, with searches for lower electronic states, by r²SCAN+rVV10 (46 atoms): 109 s on 16 vCPUs (AMD EPYC 9R45).", "HSE06+rVV10 single point in our DFT code, started from r²SCAN+rVV10's, with searches for lower electronic states, 2 runs (1 to 46 atoms): 14 to 52 s each on one H200.", "r²SCAN+rVV10 relaxation of the solid metal in our DFT code (1 atoms): 13 s on 8 vCPUs (AMD EPYC)."]}